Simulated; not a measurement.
{"formula": "NaRuOBr4", "space_group": "C2/m", "property": "magnetic ground state among collinear orders", "method": {"name": "r²SCAN+rVV10", "program": "dft", "known_error": "On oxides and halides that come out as metals without a U in our tests, it told rightly whether a magnet has a net moment or is an antiferromagnet in 25 of 44, and gave moments to 32 of 38 that have no magnetic order. Its competing phases and elements may have used any of our builds. Put on one zero, their energies agreed within 0.13 meV per atom in nine of ten, but about one magnetic run in fifty ended in another state."}, "notes": ["The moments are spins alone, and a site's is that within a sphere whose radius is about 0.4 of its atom's shortest bond.", "A label such as Br1 counts that element's sites, in the structure's order.", "Without a U, r²SCAN+rVV10 can turn an insulating oxide or halide with moments into a metal.", "r²SCAN+rVV10 can give a metal moments that are too large, or that the real one lacks, and can choose the wrong order."], "caution": "Some of these results are doubtful; see the notes after them.", "values": {"magnetic_order": "antiferromagnetic", "kind_of_order_is_decided_in_this_method": false, "net_moment_μB_per_formula_unit": 0.0, "site_moments_μB": {"Ru": [0.28, -0.28], "Br1": [0.07, -0.07], "Br2": [0.08, -0.08]}, "list_of_orders": [{"order": "the ground state's order (spins opposed in all of the Ru–Ru pairs at 6.74 Å and none at 7.30 Å)", "energy_meV_per_magnetic_atom": -1.1}, {"order": "parallel spins", "energy_meV_per_magnetic_atom": 0}, {"order": "spins opposed in all of the Ru–Ru pairs at 6.74 Å and all at 7.30 Å", "energy_meV_per_magnetic_atom": 14.6}, {"order": "spins opposed in none of the Ru–Ru pairs at 6.74 Å and all at 7.30 Å", "energy_meV_per_magnetic_atom": 15.2}]}, "structure": {"cell": {"a": 13.04, "b": 3.634, "c": 7.305, "beta": 107.86}, "sites": [["Na", "2a", 0, 0, 0], ["Ru", "2d", 0, 0.5, 0.5], ["O", "2c", 0, 0, 0.5], ["Br", "4i", 0.3545, 0, 0.1818], ["Br", "4i", 0.3648, 0, 0.6805]], "relaxed_in": "r²SCAN+rVV10", "starting_structure": "a calculated one, made by putting other elements into a structure from the Materials Project or the Crystallography Open Database and relaxing it with the learned potential PET-OMat"}, "ground_state": {"method": "r²SCAN+rVV10", "program": "dft", "energy_above_hull_meV_per_atom": 66}, "notes_on_the_results": {"notes": ["By their coarse meshes of k-points, the list's energies can be several meV off.", "The magnetic order is undecided, since the lowest states are too close to rank with confidence. One of them has a net moment of 0.9 μB per formula unit, and the values are for another. Spins are parallel out to 3.63 Å, and opposed in all of the Ru–Ru pairs at 6.77 Å and in none at 7.27 Å. The spins form alternating (100) layers, 6.2 Å apart. The pairs that O bridges at over 140° are Ru–O–Ru at 3.63 Å (180°), all parallel.", "This is the lowest state found from 13 collinear starts. The list's distances and energies, per Ru, are from rougher runs with fewer k-points, on the structure relaxed from parallel spins. With the two compared states relaxed and with the full k-points, this state lies 1.7 meV per Ru below parallel spins. The list leaves out the state without moments, which lies at +35."]}}